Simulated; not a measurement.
{"series": "interstitial H beside site 63 in a stack of Si₃N₄ on the polar faces of Al₀.₂₅Ga₀.₇₅N, and in stacks of the same bonding, by the channel's share of Al", "what_changes": "the channel's share of Al", "about": "These values are gathered from the members' own records, and the series may have further members that aren't given here. A pair of members is compared in the methods that have both. The methods disagree on it if two put it in opposite orders, each by more than any stated margin, and it's otherwise too close to tell if one is within that margin. Signs are counted likewise. A percentage is null where the mean size is within the margin. Agreement between methods doesn't show that they're right.", "quantities": [{"quantity": "the formation energy of charge −1, in eV, with atoms exchanged with their elements and the Fermi level at the valence edge that each member names", "methods_and_checks": ["Plane-wave PAW DFT, with waves that fade out about a cutoff of 510 eV and end at 561, the one k-point (¼, ¼, ¼) and 0.01 eV of Gaussian smearing. The meta-GGA r²SCAN and the screened hybrid HSE06 each relaxed all the atoms, at a fixed lattice. Each cell is a periodic stack of 200 to 350 atoms or so, and a charge's images are corrected for in a model of layered dielectrics. Each charge has the lowest form that a search found near that site with the charge kept at the defect. Where a level lies outside the stack's gap, one of its charges is only metastable, and may lie several eV over a form that gives its carrier to the bands. A layer's band edges are calculated apart, in the same functional on a k-mesh, and lined up by the potential at its inner atoms. They are the bulk material's, and lack a thin layer's confinement, though a monolayer's are those of the lone sheet. A crystal's have r²SCAN's shift from spin–orbit coupling, which nothing else has, and a glass's lie in the tails of its bands. Against 10 measured levels of dangling bonds at Si and SiC under SiO₂, HSE06 was 0.58 eV off on average (28% of the gap). That failed our check, as it did no better between like cases than predicting no change. On Si its +1/0 levels were on average 0.31 eV too low (28%), and its 0/−1 levels 0.13 eV too high (12%). On SiC those of a C adatom over a second-layer C, which may not be the measured centre, were 2.01 eV too high (62%). On the hollow site, which was tried afterwards, its +1/0 level was 0.43 eV too low (13%), and its 0/−1 level 0.92 eV too high (28%). Against 46 measured levels of main-group defects in bulk crystals, placed in the middle of such stacks' channels, HSE06 gave a value for 43, and was 0.13 eV off on average (7% of the gap). That missed our marks, but beat predicting no change between like cases. Against 24 measured levels of transition metals placed likewise, HSE06 was 0.18 eV off on average (13% of the gap). That passed our check. Against 9 measured levels in insulators, which are less surely assigned, HSE06 gave a value for 7, and was 0.54 eV off on average (8% of the insulator's calculated gap), mostly too low. That missed our marks, but beat predicting no change between like cases. Against 36 measured valence offsets at insulators, HSE06 was 0.73 eV off on average (36% of their size), mostly too low. That missed our marks, but beat predicting no change between like cases. HSE06's isotropic hyperfine couplings were a median of 22% from 9 measured ones. That missed our marks, but beat predicting no change between like cases."], "members": [{"member": "0%: interstitial H, 4.6 Å into the GaN from interface 2, the N face, (000-1), of GaN under Si₃N₄ (started beside N63), from the valence edge of GaN", "note": "In HSE06's charge 0 the H is no atom or hydride, but still a proton on an anion, and each electron beyond charge +1 lies on the stack's own atoms beside it.", "HSE06": 4.83, "HISS": 5.35, "r²SCAN": 4.2}, {"member": "25%: interstitial H, 4.6 Å into the Al₀.₂₅Ga₀.₇₅N from interface 2, the N face, (000-1), of Al₀.₂₅Ga₀.₇₅N under Si₃N₄ (started beside N63), from the valence edge of Al₀.₂₅Ga₀.₇₅N", "note": "In HSE06's charge 0 the H is no atom or hydride, but still a proton on an anion, and each electron beyond charge +1 lies on the stack's own atoms beside it.", "HSE06": 4.75, "HISS": 5.24, "r²SCAN": 4.18}], "agreement": {"margin": 0.05, "all methods": {"on_each_member's_sign": {"agree": 2, "disagree": 0}, "on_each_pair's_order": {"agree": 0, "disagree": 0, "too_close_to_tell": 1}}, "HISS against HSE06": {"on_each_member's_sign": {"agree": 2, "disagree": 0}, "on_each_pair's_order": {"agree": 1, "disagree": 0}, "mean_difference": 0.505, "mean_absolute_difference_as_percent_of_the_mean_size": 10.5, "mean_absolute_difference_in_changes_between_members_as_percent_of_their_mean_size": 37.5}, "r²SCAN against HSE06": {"on_each_member's_sign": {"agree": 2, "disagree": 0}, "on_each_pair's_order": {"agree": 0, "disagree": 0, "too_close_to_tell": 1}, "mean_difference": -0.6, "mean_absolute_difference_as_percent_of_the_mean_size": 12.5, "mean_absolute_difference_in_changes_between_members_as_percent_of_their_mean_size": 75.0}}}, {"quantity": "the formation energy of charge +1, in eV, with atoms exchanged with their elements and the Fermi level at the valence edge that each member names", "methods_and_checks": ["Plane-wave PAW DFT, with waves that fade out about a cutoff of 510 eV and end at 561, the one k-point (¼, ¼, ¼) and 0.01 eV of Gaussian smearing. The meta-GGA r²SCAN and the screened hybrid HSE06 each relaxed all the atoms, at a fixed lattice. Each cell is a periodic stack of 200 to 350 atoms or so, and a charge's images are corrected for in a model of layered dielectrics. Each charge has the lowest form that a search found near that site with the charge kept at the defect. Where a level lies outside the stack's gap, one of its charges is only metastable, and may lie several eV over a form that gives its carrier to the bands. A layer's band edges are calculated apart, in the same functional on a k-mesh, and lined up by the potential at its inner atoms. They are the bulk material's, and lack a thin layer's confinement, though a monolayer's are those of the lone sheet. A crystal's have r²SCAN's shift from spin–orbit coupling, which nothing else has, and a glass's lie in the tails of its bands. Against 10 measured levels of dangling bonds at Si and SiC under SiO₂, HSE06 was 0.58 eV off on average (28% of the gap). That failed our check, as it did no better between like cases than predicting no change. On Si its +1/0 levels were on average 0.31 eV too low (28%), and its 0/−1 levels 0.13 eV too high (12%). On SiC those of a C adatom over a second-layer C, which may not be the measured centre, were 2.01 eV too high (62%). On the hollow site, which was tried afterwards, its +1/0 level was 0.43 eV too low (13%), and its 0/−1 level 0.92 eV too high (28%). Against 46 measured levels of main-group defects in bulk crystals, placed in the middle of such stacks' channels, HSE06 gave a value for 43, and was 0.13 eV off on average (7% of the gap). That missed our marks, but beat predicting no change between like cases. Against 24 measured levels of transition metals placed likewise, HSE06 was 0.18 eV off on average (13% of the gap). That passed our check. Against 9 measured levels in insulators, which are less surely assigned, HSE06 gave a value for 7, and was 0.54 eV off on average (8% of the insulator's calculated gap), mostly too low. That missed our marks, but beat predicting no change between like cases. Against 36 measured valence offsets at insulators, HSE06 was 0.73 eV off on average (36% of their size), mostly too low. That missed our marks, but beat predicting no change between like cases. HSE06's isotropic hyperfine couplings were a median of 22% from 9 measured ones. That missed our marks, but beat predicting no change between like cases."], "members": [{"member": "0%: interstitial H, 5.2 Å into the GaN from interface 2, the N face, (000-1), of GaN under Si₃N₄ (started beside N63), from the valence edge of GaN", "note": "In HSE06's charge 0 the H is no atom or hydride, but still a proton on an anion, and each electron beyond charge +1 lies on the stack's own atoms beside it.", "HSE06": -0.64, "HISS": -1.03, "r²SCAN": -0.06}, {"member": "25%: interstitial H, 5.1 Å into the Al₀.₂₅Ga₀.₇₅N from interface 2, the N face, (000-1), of Al₀.₂₅Ga₀.₇₅N under Si₃N₄ (started beside N63), from the valence edge of Al₀.₂₅Ga₀.₇₅N", "note": "In HSE06's charge 0 the H is no atom or hydride, but still a proton on an anion, and each electron beyond charge +1 lies on the stack's own atoms beside it.", "HSE06": -1.76, "HISS": -2.26, "r²SCAN": -1.1}], "agreement": {"margin": 0.05, "all methods": {"on_each_member's_sign": {"agree": 2, "disagree": 0}, "on_each_pair's_order": {"agree": 1, "disagree": 0}}, "HISS against HSE06": {"on_each_member's_sign": {"agree": 2, "disagree": 0}, "on_each_pair's_order": {"agree": 1, "disagree": 0}, "mean_difference": -0.445, "mean_absolute_difference_as_percent_of_the_mean_size": 37.1, "mean_absolute_difference_in_changes_between_members_as_percent_of_their_mean_size": 9.8}, "r²SCAN against HSE06": {"on_each_member's_sign": {"agree": 2, "disagree": 0}, "on_each_pair's_order": {"agree": 1, "disagree": 0}, "mean_difference": 0.62, "mean_absolute_difference_as_percent_of_the_mean_size": 51.7, "mean_absolute_difference_in_changes_between_members_as_percent_of_their_mean_size": 7.1}}}, {"quantity": "the formation energy of charge 0, in eV, with atoms exchanged with their elements", "methods_and_checks": ["Plane-wave PAW DFT, with waves that fade out about a cutoff of 510 eV and end at 561, the one k-point (¼, ¼, ¼) and 0.01 eV of Gaussian smearing. The meta-GGA r²SCAN and the screened hybrid HSE06 each relaxed all the atoms, at a fixed lattice. Each cell is a periodic stack of 200 to 350 atoms or so, and a charge's images are corrected for in a model of layered dielectrics. Each charge has the lowest form that a search found near that site with the charge kept at the defect. Where a level lies outside the stack's gap, one of its charges is only metastable, and may lie several eV over a form that gives its carrier to the bands. A layer's band edges are calculated apart, in the same functional on a k-mesh, and lined up by the potential at its inner atoms. They are the bulk material's, and lack a thin layer's confinement, though a monolayer's are those of the lone sheet. A crystal's have r²SCAN's shift from spin–orbit coupling, which nothing else has, and a glass's lie in the tails of its bands. Against 10 measured levels of dangling bonds at Si and SiC under SiO₂, HSE06 was 0.58 eV off on average (28% of the gap). That failed our check, as it did no better between like cases than predicting no change. On Si its +1/0 levels were on average 0.31 eV too low (28%), and its 0/−1 levels 0.13 eV too high (12%). On SiC those of a C adatom over a second-layer C, which may not be the measured centre, were 2.01 eV too high (62%). On the hollow site, which was tried afterwards, its +1/0 level was 0.43 eV too low (13%), and its 0/−1 level 0.92 eV too high (28%). Against 46 measured levels of main-group defects in bulk crystals, placed in the middle of such stacks' channels, HSE06 gave a value for 43, and was 0.13 eV off on average (7% of the gap). That missed our marks, but beat predicting no change between like cases. Against 24 measured levels of transition metals placed likewise, HSE06 was 0.18 eV off on average (13% of the gap). That passed our check. Against 9 measured levels in insulators, which are less surely assigned, HSE06 gave a value for 7, and was 0.54 eV off on average (8% of the insulator's calculated gap), mostly too low. That missed our marks, but beat predicting no change between like cases. Against 36 measured valence offsets at insulators, HSE06 was 0.73 eV off on average (36% of their size), mostly too low. That missed our marks, but beat predicting no change between like cases. HSE06's isotropic hyperfine couplings were a median of 22% from 9 measured ones. That missed our marks, but beat predicting no change between like cases."], "members": [{"member": "0%: interstitial H, 5.4 Å into the GaN from interface 2, the N face, (000-1), of GaN under Si₃N₄ (started beside N63), from the valence edge of GaN", "note": "In HSE06's charge 0 the H is no atom or hydride, but still a proton on an anion, and each electron beyond charge +1 lies on the stack's own atoms beside it.", "HSE06": 2.8, "HISS": 2.91, "r²SCAN": 2.72}, {"member": "25%: interstitial H, 5.8 Å into the Al₀.₂₅Ga₀.₇₅N from interface 2, the N face, (000-1), of Al₀.₂₅Ga₀.₇₅N under Si₃N₄ (started beside N63), from the valence edge of Al₀.₂₅Ga₀.₇₅N", "note": "In HSE06's charge 0 the H is no atom or hydride, but still a proton on an anion, and each electron beyond charge +1 lies on the stack's own atoms beside it.", "HSE06": 2.9, "HISS": 2.95, "r²SCAN": 2.85}], "agreement": {"margin": 0.05, "all methods": {"on_each_member's_sign": {"agree": 2, "disagree": 0}, "on_each_pair's_order": {"agree": 0, "disagree": 0, "too_close_to_tell": 1}}, "HISS against HSE06": {"on_each_member's_sign": {"agree": 2, "disagree": 0}, "on_each_pair's_order": {"agree": 0, "disagree": 0, "too_close_to_tell": 1}, "mean_difference": 0.08, "mean_absolute_difference_as_percent_of_the_mean_size": 2.8, "mean_absolute_difference_in_changes_between_members_as_percent_of_their_mean_size": 60.0}, "r²SCAN against HSE06": {"on_each_member's_sign": {"agree": 2, "disagree": 0}, "on_each_pair's_order": {"agree": 1, "disagree": 0}, "mean_difference": -0.065, "mean_absolute_difference_as_percent_of_the_mean_size": 2.3, "mean_absolute_difference_in_changes_between_members_as_percent_of_their_mean_size": 30.0}}}, {"quantity": "the level +1/0, in eV over the valence edge that each member names", "methods_and_checks": ["Plane-wave PAW DFT, with waves that fade out about a cutoff of 510 eV and end at 561, the one k-point (¼, ¼, ¼) and 0.01 eV of Gaussian smearing. The meta-GGA r²SCAN and the screened hybrid HSE06 each relaxed all the atoms, at a fixed lattice. Each cell is a periodic stack of 200 to 350 atoms or so, and a charge's images are corrected for in a model of layered dielectrics. Each charge has the lowest form that a search found near that site with the charge kept at the defect. Where a level lies outside the stack's gap, one of its charges is only metastable, and may lie several eV over a form that gives its carrier to the bands. A layer's band edges are calculated apart, in the same functional on a k-mesh, and lined up by the potential at its inner atoms. They are the bulk material's, and lack a thin layer's confinement, though a monolayer's are those of the lone sheet. A crystal's have r²SCAN's shift from spin–orbit coupling, which nothing else has, and a glass's lie in the tails of its bands. Against 10 measured levels of dangling bonds at Si and SiC under SiO₂, HSE06 was 0.58 eV off on average (28% of the gap). That failed our check, as it did no better between like cases than predicting no change. On Si its +1/0 levels were on average 0.31 eV too low (28%), and its 0/−1 levels 0.13 eV too high (12%). On SiC those of a C adatom over a second-layer C, which may not be the measured centre, were 2.01 eV too high (62%). On the hollow site, which was tried afterwards, its +1/0 level was 0.43 eV too low (13%), and its 0/−1 level 0.92 eV too high (28%). Against 46 measured levels of main-group defects in bulk crystals, placed in the middle of such stacks' channels, HSE06 gave a value for 43, and was 0.13 eV off on average (7% of the gap). That missed our marks, but beat predicting no change between like cases. Against 24 measured levels of transition metals placed likewise, HSE06 was 0.18 eV off on average (13% of the gap). That passed our check. Against 9 measured levels in insulators, which are less surely assigned, HSE06 gave a value for 7, and was 0.54 eV off on average (8% of the insulator's calculated gap), mostly too low. That missed our marks, but beat predicting no change between like cases. Against 36 measured valence offsets at insulators, HSE06 was 0.73 eV off on average (36% of their size), mostly too low. That missed our marks, but beat predicting no change between like cases. HSE06's isotropic hyperfine couplings were a median of 22% from 9 measured ones. That missed our marks, but beat predicting no change between like cases."], "members": [{"member": "0%: interstitial H, in charge +1, 5.2 Å into the GaN from interface 2, the N face, (000-1), of GaN under Si₃N₄; in charge 0, 5.4 Å into the GaN from interface 2, the N face, (000-1), of GaN under Si₃N₄ (started beside N63), from the valence edge of GaN", "note": "In HSE06 these two charges are never the lowest together. In HSE06's charge 0 the H is no atom or hydride, but still a proton on an anion, and each electron beyond charge +1 lies on the stack's own atoms beside it.", "HSE06": 3.44, "HISS": 3.95, "TASK": 3.17, "r²SCAN": 2.78}, {"member": "25%: interstitial H, in charge +1, 5.1 Å into the Al₀.₂₅Ga₀.₇₅N from interface 2, the N face, (000-1), of Al₀.₂₅Ga₀.₇₅N under Si₃N₄; in charge 0, 5.8 Å into the Al₀.₂₅Ga₀.₇₅N from interface 2, the N face, (000-1), of Al₀.₂₅Ga₀.₇₅N under Si₃N₄ (started beside N63), from the valence edge of Al₀.₂₅Ga₀.₇₅N", "note": "In HSE06 these two charges are never the lowest together. In HSE06's charge 0 the H is no atom or hydride, but still a proton on an anion, and each electron beyond charge +1 lies on the stack's own atoms beside it.", "HSE06": 4.66, "HISS": 5.21, "TASK": 4.29, "r²SCAN": 3.95}], "agreement": {"margin": 0.05, "HISS against HSE06": {"on_each_member's_sign": {"agree": 2, "disagree": 0}, "on_each_pair's_order": {"agree": 1, "disagree": 0}, "mean_difference": 0.53, "mean_absolute_difference_as_percent_of_the_mean_size": 13.1, "mean_absolute_difference_in_changes_between_members_as_percent_of_their_mean_size": 3.3}, "TASK against HSE06": {"on_each_member's_sign": {"agree": 2, "disagree": 0}, "on_each_pair's_order": {"agree": 1, "disagree": 0}, "mean_difference": -0.32, "mean_absolute_difference_as_percent_of_the_mean_size": 7.9, "mean_absolute_difference_in_changes_between_members_as_percent_of_their_mean_size": 8.2}, "r²SCAN against HSE06": {"on_each_member's_sign": {"agree": 2, "disagree": 0}, "on_each_pair's_order": {"agree": 1, "disagree": 0}, "mean_difference": -0.685, "mean_absolute_difference_as_percent_of_the_mean_size": 16.9, "mean_absolute_difference_in_changes_between_members_as_percent_of_their_mean_size": 4.1}}}, {"quantity": "the level +1/−1, in eV over the valence edge that each member names", "methods_and_checks": ["Plane-wave PAW DFT, with waves that fade out about a cutoff of 510 eV and end at 561, the one k-point (¼, ¼, ¼) and 0.01 eV of Gaussian smearing. The meta-GGA r²SCAN and the screened hybrid HSE06 each relaxed all the atoms, at a fixed lattice. Each cell is a periodic stack of 200 to 350 atoms or so, and a charge's images are corrected for in a model of layered dielectrics. Each charge has the lowest form that a search found near that site with the charge kept at the defect. Where a level lies outside the stack's gap, one of its charges is only metastable, and may lie several eV over a form that gives its carrier to the bands. A layer's band edges are calculated apart, in the same functional on a k-mesh, and lined up by the potential at its inner atoms. They are the bulk material's, and lack a thin layer's confinement, though a monolayer's are those of the lone sheet. A crystal's have r²SCAN's shift from spin–orbit coupling, which nothing else has, and a glass's lie in the tails of its bands. Against 10 measured levels of dangling bonds at Si and SiC under SiO₂, HSE06 was 0.58 eV off on average (28% of the gap). That failed our check, as it did no better between like cases than predicting no change. On Si its +1/0 levels were on average 0.31 eV too low (28%), and its 0/−1 levels 0.13 eV too high (12%). On SiC those of a C adatom over a second-layer C, which may not be the measured centre, were 2.01 eV too high (62%). On the hollow site, which was tried afterwards, its +1/0 level was 0.43 eV too low (13%), and its 0/−1 level 0.92 eV too high (28%). Against 46 measured levels of main-group defects in bulk crystals, placed in the middle of such stacks' channels, HSE06 gave a value for 43, and was 0.13 eV off on average (7% of the gap). That missed our marks, but beat predicting no change between like cases. Against 24 measured levels of transition metals placed likewise, HSE06 was 0.18 eV off on average (13% of the gap). That passed our check. Against 9 measured levels in insulators, which are less surely assigned, HSE06 gave a value for 7, and was 0.54 eV off on average (8% of the insulator's calculated gap), mostly too low. That missed our marks, but beat predicting no change between like cases. Against 36 measured valence offsets at insulators, HSE06 was 0.73 eV off on average (36% of their size), mostly too low. That missed our marks, but beat predicting no change between like cases. HSE06's isotropic hyperfine couplings were a median of 22% from 9 measured ones. That missed our marks, but beat predicting no change between like cases."], "members": [{"member": "0%: interstitial H, in charge +1, 5.2 Å into the GaN from interface 2, the N face, (000-1), of GaN under Si₃N₄; in charge −1, 4.6 Å into the GaN from interface 2, the N face, (000-1), of GaN under Si₃N₄ (started beside N63), from the valence edge of GaN", "note": "In HSE06's charge 0 the H is no atom or hydride, but still a proton on an anion, and each electron beyond charge +1 lies on the stack's own atoms beside it.", "HSE06": 2.73, "HISS": 3.19, "TASK": 2.27, "r²SCAN": 2.13}, {"member": "25%: interstitial H, in charge +1, 5.1 Å into the Al₀.₂₅Ga₀.₇₅N from interface 2, the N face, (000-1), of Al₀.₂₅Ga₀.₇₅N under Si₃N₄; in charge −1, 4.6 Å into the Al₀.₂₅Ga₀.₇₅N from interface 2, the N face, (000-1), of Al₀.₂₅Ga₀.₇₅N under Si₃N₄ (started beside N63), from the valence edge of Al₀.₂₅Ga₀.₇₅N", "note": "In HSE06's charge 0 the H is no atom or hydride, but still a proton on an anion, and each electron beyond charge +1 lies on the stack's own atoms beside it.", "HSE06": 3.26, "HISS": 3.75, "TASK": 2.74, "r²SCAN": 2.64}], "agreement": {"margin": 0.05, "HISS against HSE06": {"on_each_member's_sign": {"agree": 2, "disagree": 0}, "on_each_pair's_order": {"agree": 1, "disagree": 0}, "mean_difference": 0.475, "mean_absolute_difference_as_percent_of_the_mean_size": 15.9, "mean_absolute_difference_in_changes_between_members_as_percent_of_their_mean_size": 5.7}, "TASK against HSE06": {"on_each_member's_sign": {"agree": 2, "disagree": 0}, "on_each_pair's_order": {"agree": 1, "disagree": 0}, "mean_difference": -0.49, "mean_absolute_difference_as_percent_of_the_mean_size": 16.4, "mean_absolute_difference_in_changes_between_members_as_percent_of_their_mean_size": 11.3}, "r²SCAN against HSE06": {"on_each_member's_sign": {"agree": 2, "disagree": 0}, "on_each_pair's_order": {"agree": 1, "disagree": 0}, "mean_difference": -0.61, "mean_absolute_difference_as_percent_of_the_mean_size": 20.4, "mean_absolute_difference_in_changes_between_members_as_percent_of_their_mean_size": 3.8}}}, {"quantity": "the level 0/−1, in eV over the valence edge that each member names", "methods_and_checks": ["Plane-wave PAW DFT, with waves that fade out about a cutoff of 510 eV and end at 561, the one k-point (¼, ¼, ¼) and 0.01 eV of Gaussian smearing. The meta-GGA r²SCAN and the screened hybrid HSE06 each relaxed all the atoms, at a fixed lattice. Each cell is a periodic stack of 200 to 350 atoms or so, and a charge's images are corrected for in a model of layered dielectrics. Each charge has the lowest form that a search found near that site with the charge kept at the defect. Where a level lies outside the stack's gap, one of its charges is only metastable, and may lie several eV over a form that gives its carrier to the bands. A layer's band edges are calculated apart, in the same functional on a k-mesh, and lined up by the potential at its inner atoms. They are the bulk material's, and lack a thin layer's confinement, though a monolayer's are those of the lone sheet. A crystal's have r²SCAN's shift from spin–orbit coupling, which nothing else has, and a glass's lie in the tails of its bands. Against 10 measured levels of dangling bonds at Si and SiC under SiO₂, HSE06 was 0.58 eV off on average (28% of the gap). That failed our check, as it did no better between like cases than predicting no change. On Si its +1/0 levels were on average 0.31 eV too low (28%), and its 0/−1 levels 0.13 eV too high (12%). On SiC those of a C adatom over a second-layer C, which may not be the measured centre, were 2.01 eV too high (62%). On the hollow site, which was tried afterwards, its +1/0 level was 0.43 eV too low (13%), and its 0/−1 level 0.92 eV too high (28%). Against 46 measured levels of main-group defects in bulk crystals, placed in the middle of such stacks' channels, HSE06 gave a value for 43, and was 0.13 eV off on average (7% of the gap). That missed our marks, but beat predicting no change between like cases. Against 24 measured levels of transition metals placed likewise, HSE06 was 0.18 eV off on average (13% of the gap). That passed our check. Against 9 measured levels in insulators, which are less surely assigned, HSE06 gave a value for 7, and was 0.54 eV off on average (8% of the insulator's calculated gap), mostly too low. That missed our marks, but beat predicting no change between like cases. Against 36 measured valence offsets at insulators, HSE06 was 0.73 eV off on average (36% of their size), mostly too low. That missed our marks, but beat predicting no change between like cases. HSE06's isotropic hyperfine couplings were a median of 22% from 9 measured ones. That missed our marks, but beat predicting no change between like cases."], "members": [{"member": "0%: interstitial H, in charge 0, 5.4 Å into the GaN from interface 2, the N face, (000-1), of GaN under Si₃N₄; in charge −1, 4.6 Å into the GaN from interface 2, the N face, (000-1), of GaN under Si₃N₄ (started beside N63), from the valence edge of GaN", "note": "In HSE06 these two charges are never the lowest together. In HSE06's charge 0 the H is no atom or hydride, but still a proton on an anion, and each electron beyond charge +1 lies on the stack's own atoms beside it.", "HSE06": 2.03, "HISS": 2.44, "TASK": 1.38, "r²SCAN": 1.48}, {"member": "25%: interstitial H, in charge 0, 5.8 Å into the Al₀.₂₅Ga₀.₇₅N from interface 2, the N face, (000-1), of Al₀.₂₅Ga₀.₇₅N under Si₃N₄; in charge −1, 4.6 Å into the Al₀.₂₅Ga₀.₇₅N from interface 2, the N face, (000-1), of Al₀.₂₅Ga₀.₇₅N under Si₃N₄ (started beside N63), from the valence edge of Al₀.₂₅Ga₀.₇₅N", "note": "In HSE06 these two charges are never the lowest together. In HSE06's charge 0 the H is no atom or hydride, but still a proton on an anion, and each electron beyond charge +1 lies on the stack's own atoms beside it.", "HSE06": 1.86, "HISS": 2.29, "TASK": 1.19, "r²SCAN": 1.33}], "agreement": {"margin": 0.05, "HISS against HSE06": {"on_each_member's_sign": {"agree": 2, "disagree": 0}, "on_each_pair's_order": {"agree": 1, "disagree": 0}, "mean_difference": 0.42, "mean_absolute_difference_as_percent_of_the_mean_size": 21.6, "mean_absolute_difference_in_changes_between_members_as_percent_of_their_mean_size": 11.8}, "TASK against HSE06": {"on_each_member's_sign": {"agree": 2, "disagree": 0}, "on_each_pair's_order": {"agree": 1, "disagree": 0}, "mean_difference": -0.66, "mean_absolute_difference_as_percent_of_the_mean_size": 33.9, "mean_absolute_difference_in_changes_between_members_as_percent_of_their_mean_size": 11.8}, "r²SCAN against HSE06": {"on_each_member's_sign": {"agree": 2, "disagree": 0}, "on_each_pair's_order": {"agree": 1, "disagree": 0}, "mean_difference": -0.54, "mean_absolute_difference_as_percent_of_the_mean_size": 27.8, "mean_absolute_difference_in_changes_between_members_as_percent_of_their_mean_size": 11.8}}}]}